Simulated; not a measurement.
{"formula": "Gd3Ni2", "space_group": "C2/m", "property": "orbital make-up of the electronic states", "method": {"name": "r²SCAN, with Löwdin's projections of the states", "program": "our DFT code", "known_error": "In our tests on 61 crystals, our DFT code and VASP agreed within 0.05 eV on a centre and 1 point on a share nine times in ten, but another choice of orbitals often changes a share by 10 to 60% of itself, and typically moves a centre by 0.1 eV, or by 0.3 for an early metal's d and 0.7 for a metal's p."}, "notes": ["Our DFT code projects the states on free atoms' orbitals, made orthogonal by Löwdin's method, and our own script averages over energy, so counts and shares are approximate.", "A shell's centre is the mean energy of the middle 80% of its filled states, over all its element's atoms, and its marks are the means around their 10% and 90% points. Its count includes its share of the bonds, so a formally empty shell has one too.", "r²SCAN puts Gd's filled 4f states about 3 eV too high, and its empty ones too low.", "Energies are from the Fermi level, and states are counted down to −12 eV, or −17 for Gd 5d. A shell may have gaps between its marks, so its centre is a mean and needn't be a level. Weight in a distant band can pull a mark far out, and the centre too.", "Densities of states are of both spins, and are converged to about 5%, except beside narrow peaks and in dips. Those at the Fermi level are averaged over about 0.1 eV, so beside a steep edge they take in its tail.", "The rest of the states lies in shells that aren't named, such as most elements' outer s, or in no orbital, as between the atoms. Most metals' empty p shells aren't projected on, so their neighbours' counts and shares take in part of that weight.", "The d shell of Gd is wide enough to take in part of the neighbours' states, so its weight in the filled states and at the Fermi level can be too high.", "These states are calculated without spin–orbit coupling, which would split Gd 4f.", "The remaining notes are on the crystal's structure and ground state.", "r²SCAN can choose the wrong magnetic order in a metal."], "caution": "The crystal's structure or ground state is in some doubt; see the notes after the results.", "values": {"filled_shells": {"Gd 5d": {"electrons_per_atom": 2.2, "centre_eV": -1.76, "lower_mark_eV": -3.4, "upper_mark_eV": -0.3}, "Gd 4f": {"electrons_per_atom": 7.0, "centre_eV": -5.29, "lower_mark_eV": -5.4, "upper_mark_eV": -5.1}, "Ni 3d": {"electrons_per_atom": 8.9, "centre_eV": -1.92, "lower_mark_eV": -2.7, "upper_mark_eV": -1.1}}, "states_at_the_fermi_level_per_eV_per_atom": 0.84, "mean_states_per_eV_per_atom_in_ranges_from_the_fermi_level": {"−1.5 to 0 eV": 1.11, "−0.3 to 0 eV": 0.89, "0 to 0.3 eV": 0.81, "0 to 1.5 eV": 1.07}, "shares_at_the_fermi_level_percent": {"Gd 5d": 62, "Ni 3d": 17, "Gd 4f": 2, "the rest": 19}, "states_at_the_fermi_level_per_eV_per_atom_of_its_element": {"Gd 5d": 0.86, "Gd 4f": 0.029, "Ni 3d": 0.36}}, "structure": {"cell": {"a": 13.396, "b": 3.721, "c": 9.722, "beta": 107.96}, "sites": [["Gd", "4i", 0.1005, 0, 0.1772], ["Gd", "4i", 0.357, 0, 0.1305], ["Gd", "4i", 0.3682, 0, 0.4992], ["Ni", "4i", 0.0371, 0, 0.6394], ["Ni", "4i", 0.2399, 0, 0.727]], "relaxed_in": "r²SCAN", "starting_structure": "a measured one from the Crystallography Open Database"}, "ground_state": {"method": "r²SCAN", "program": "our DFT code", "energy_above_hull_meV_per_atom": 0, "magnetic_order": "ferromagnetic"}, "notes_on_the_results": {"notes": ["Within 1.5 eV of the Fermi level the density of states, per eV and atom and averaged over about 0.1 eV, is highest (2.89) at the lower end of that range. Within 1.5 eV of the Fermi level it is lowest (0.65) at −0.85 eV.", "The remaining notes are on the crystal's structure and ground state.", "Learned potentials relaxed some other structures of this formula and put them higher, and DFT didn't calculate them, so one may still be lower."]}, "run_times": {"this_property": ["Our DFT code, r²SCAN single point with density of states (10 atoms, 400 k-points, 2,268-point k-mesh for the density of states, spin-polarised): 13 min on 16 vCPUs (AMD EPYC)."]}}